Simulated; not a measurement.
{"formula": "ScRu6Ge6", "space_group": "P6/mmm", "property": "Mössbauer parameters", "of": {"nucleus": "99Ru"}, "method": {"name": "r²SCAN", "program": "dft", "known_error": "In our tests its isomer shifts missed 11 measured ones by 0.06 mm/s on average, of a range of 1.9."}, "notes": ["The parameters are for atoms at rest. Velocities are for the γ ray of 89.4 keV. The coupling is eQVzz, for the excited level's tabulated quadrupole moment Q of +231 mb (Stone, IAEA, INDC(NDS)-0833, 2021).", "The hyperfine field rests on the calculated magnetic order, leaves out its orbital and dipolar parts, which can be as large, and isn't given as a value. In our tests on two oxides, with parallel spins, it was 0.9 and 2.9 times the measured one.", "The isomer shift is against Ru metal, from the density at the nucleus by a straight line that is fitted to the measured shifts of 11 sites. Four of those are complex ions, which we calculated in salts of our own choice. We haven't compared this nucleus's calculated couplings with measured ones.", "The gradients are those of the magnetic state, whose order, uneven filling of the orbitals or slight distortion can give a site a gradient or an asymmetry that the structure's symmetry forbids.", "Where the asymmetry is near 1, the signs and Vzz's axis say little.", "The remaining notes are on the crystal's structure and ground state.", "r²SCAN can give a metal moments that are too large, or that the real one lacks, and can choose the wrong order."], "caution": "Some of these results are doubtful; see the notes after them.", "structure": {"cell": {"a": 5.433, "c": 7.858}, "sites": [["Sc", "1a", 0, 0, 0], ["Ru", "6i", 0.5, 0, 0.2497], ["Ge", "2c", "1/3", "2/3", 0], ["Ge", "2d", "1/3", "2/3", 0.5], ["Ge", "2e", 0, 0, 0.3425]], "relaxed_in": "r²SCAN", "starting_structure": "a guess, made by putting other elements into another crystal's structure, and relaxing or resizing it with learned potentials"}, "values": {"sites": {"Ru": {"isomer_shift_mm_per_s": -0.49, "quadrupole_coupling_mm_per_s": 0.36, "Vzz_1e21_V_per_m2": 4.6, "asymmetry": 0.9, "Vzz_axis": "at right angles to c", "contact_hyperfine_field_T": null}}}, "ground_state": {"method": "r²SCAN", "program": "dft", "energy_above_hull_meV_per_atom": 169, "magnetic_order": "antiferromagnetic", "kind_of_order_is_decided_in_this_method": false}, "notes_on_the_results": {"notes": ["At Ru, a coarser mesh of k-points changes the quadrupole coupling by 0.04 mm/s.", "At Ru the calculation gives a contact hyperfine field of size 11.4 T.", "By Löwdin's projections, Ru's d orbitals hold 7.44 electrons, and dxy + dx²−y² − (dxz + dyz)/2 − dz² is +0.05, with z along the axis of Vzz. These counts move charge from anions to cations, so they compare only between sites with like neighbours, and to about 0.03 electron. A positive imbalance makes Vzz more positive, but uneven p orbitals, which aren't counted, often outweigh it.", "The remaining notes are on the crystal's structure and ground state.", "The magnetic order is undecided, since the lowest states are too close to rank with confidence.", "The ground state leaves out spin–orbit coupling, which is strong on Ru, and can change or remove the moments, and with them the order and any gap."]}, "run_times": {"this_property": ["r²SCAN single point with electric field gradients, 2 runs (26 atoms, spin-polarised): 28 s (192 k-points) and 75 s (400 k-points) on 16 vCPUs (Intel Xeon).", "r²SCAN single point (26 atoms, 324 k-points, spin-polarised): 75 s on 16 vCPUs (Intel Xeon).", "Together these used 47 vCPU-minutes."]}}